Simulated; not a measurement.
{"formula": "Ag3Sc(PO4)2", "space_group": "C2/m", "property": "Seebeck coefficient against doping and temperature", "of": {"carriers": "electrons"}, "method": {"name": "Boltzmann equation at a constant relaxation time, on HSE06's bands with spin–orbit coupling, as our own script fitted them to its levels and r²SCAN's", "program": "The DFT code and BoltzTraP2 26.3.1", "known_error": "In our only tests with gaps over 1 eV in r²SCAN, on three oxides and TiCoSb, whose gaps reach 2.2 eV, it fell short of all 14 measured coefficients, typically by a third."}, "notes": ["BoltzTraP2 interpolated the bands from 164 k-points that symmetry leaves distinct, and misses further points near the edges by about 1 meV.", "Each mass is that of one parabolic band with as many electrons and the same conductivity or Seebeck coefficient.", "The values without an axis are for grains of all orientations side by side. In so low a symmetry the axes are the conductivity's principal ones, which are found anew at each doping and temperature.", "While one sign of carrier conducts, the coefficient depends on how the relaxation time changes with energy, and not on its length. The second set of values has scattering in proportion to the density of states, which in doped crystals missed measurements by more, nearly always falling short, and sometimes had the wrong sign.", "The highest power factor is sought among the dopings of 10¹⁷ to 10²¹ per cm³ that give the coefficient the carriers' own sign, and leave the Fermi level within 0.5 eV of the gap.", "Doping only moves the Fermi level in the static crystal's bands, which is crude at 10²¹ per cm³. Phonon drag and polarons are left out, and whether the crystal can be so doped or so heated isn't calculated.", "The remaining notes are on the crystal's structure and ground state.", "r²SCAN puts Cu's and Ag's filled d levels too high, so such a compound's gap is typically 0.8 to 1.5 eV too narrow, and can close."], "structure": {"cell": {"a": 8.801, "b": 5.48, "c": 7.385, "beta": 96.54}, "sites": [["Ag", "2a", 0, 0, 0], ["Ag", "4i", 0.3621, 0, 0.8425], ["Sc", "2c", 0, 0, 0.5], ["P", "4i", 0.3312, 0, 0.2879], ["O", "4i", 0.2209, 0, 0.4317], ["O", "4i", 0.2422, 0, 0.095], ["O", "8j", 0.0632, 0.2728, 0.6958]], "relaxed_in": "r²SCAN", "starting_structure": "a calculated one, made by putting other elements into a structure from the Materials Project or the Crystallography Open Database and relaxing it with the learned potential PET-OMat"}, "values": {"net_doping_per_cm3": [1e+18, 1e+19, 1e+20, 1e+21], "seebeck_coefficient_microvolt_per_K": {"300 K": [-432, -239, -84, -20], "600 K": [-523, -327, -148, -39], "900 K": [-578, -381, -193, -59]}, "seebeck_coefficient_with_scattering_by_density_of_states_microvolt_per_K": {"300 K": [-380, -192, -53, -1], "600 K": [-470, -275, -103, -3], "900 K": [-522, -325, -141, -11]}, "seebeck_coefficient_by_axis_microvolt_per_K": {"best conducting": {"300 K": [-432, -239, -85, -23], "600 K": [-524, -328, -149, -46], "900 K": [-580, -383, -196, -70]}, "second": {"300 K": [-431, -239, -84, -14], "600 K": [-523, -326, -147, -25], "900 K": [-576, -379, -190, -33]}, "third": {"300 K": [-431, -238, -84, -21], "600 K": [-523, -326, -147, -44], "900 K": [-578, -380, -193, -66]}}, "conductivity_over_relaxation_time_1e18_per_ohm_m_s": {"300 K": [0.045, 0.45, 4.2, 31], "600 K": [0.043, 0.42, 4.1, 30], "900 K": [0.04, 0.4, 3.9, 29]}, "conductivity_over_relaxation_time_by_axis_1e18_per_ohm_m_s": {"best conducting": {"300 K": [0.057, 0.56, 5.4, 42], "600 K": [0.054, 0.54, 5.2, 41], "900 K": [0.051, 0.51, 5.0, 40]}, "second": {"300 K": [0.044, 0.44, 4.2, 28], "600 K": [0.042, 0.42, 4.0, 27], "900 K": [0.039, 0.39, 3.8, 25]}, "third": {"300 K": [0.034, 0.34, 3.2, 23], "600 K": [0.032, 0.32, 3.0, 22], "900 K": [0.03, 0.3, 2.9, 22]}}, "fermi_level_above_the_conduction_band_bottom_eV": {"300 K": [-0.06, 0.0, 0.12, 0.48], "600 K": [-0.19, -0.06, 0.1, 0.47], "900 K": [-0.33, -0.15, 0.06, 0.46]}, "conductivity_mass_in_electron_masses": {"300 K": [0.63, 0.63, 0.67, 0.91], "600 K": [0.66, 0.66, 0.69, 0.94], "900 K": [0.7, 0.7, 0.73, 0.98]}, "seebeck_mass_in_electron_masses": {"300 K": [0.62, 0.62, 0.64, 0.66], "600 K": [0.63, 0.63, 0.64, 0.66], "900 K": [0.64, 0.64, 0.65, 0.66]}, "highest_power_factor_over_relaxation_time_1e10_W_per_m_K2_s": {"300 K": 3.3, "600 K": 8.9, "900 K": 15}, "doping_at_that_power_factor_per_cm3": {"300 K": 4e+19, "600 K": 1e+20, "900 K": 2e+20}, "seebeck_coefficient_at_that_power_factor_microvolt_per_K": {"300 K": -129, "600 K": -135, "900 K": -142}, "gap_of_these_bands_eV": 3.29}, "ground_state": {"method": "r²SCAN", "program": "dft", "energy_above_hull_meV_per_atom": 17, "magnetic_order": "none"}, "notes_on_the_results": {"notes": ["The bands are r²SCAN's, corrected by a fit to HSE06's own levels at 41 k-points. Near the edges the fit misses a point that is left out of it by about 2 meV, on average.", "The bands have a gap of 3.29 eV, against a gap of 2.12 eV in r²SCAN with spin–orbit coupling.", "Within 0.3 eV of their bottom, the conduction bands have minima at Γ (one valley)."]}, "run_times": {"this_property": ["r²SCAN+SOC single point with band energies, 5 runs (14 atoms, 63 k-points): from 9 s (bands at 11 k-points) to 19 s (bands at 117 k-points) on 16 vCPUs (AMD EPYC), summing to 69 s.", "Gaussian-process model of a hybrid's correction to the bands, 3 runs: 1 to 2 s each on 4 vCPUs (AMD EPYC), summing to 4 s.", "HSE06+SOC single point with band energies, 2 runs (14 atoms, 24 k-points, light settings): 75 s (bands at 12 k-points) and 83 s (bands at 18 k-points) on 16 vCPUs (AMD EPYC).", "BoltzTraP2, band interpolation and Boltzmann transport (14 atoms, 8 bands, 164 irreducible k-points): 5 s on 4 vCPUs (AMD EPYC).", "BoltzTraP2, band interpolation and search for valleys (14 atoms, 8 bands, 164 irreducible k-points): 2 s on 4 vCPUs (AMD EPYC).", "Together these used 61 vCPU-minutes."]}}